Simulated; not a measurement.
{"formula": "Pd12Al3Sb", "space_group": "P4/mmm", "property": "orbital make-up of the electronic states", "method": {"name": "r²SCAN, with Löwdin's projections of the states", "program": "our DFT code", "known_error": "In our tests on 61 crystals, our DFT code and VASP agreed within 0.05 eV on a centre and 1 point on a share nine times in ten, but another choice of orbitals often changes a share by 10 to 60% of itself, and typically moves a centre by 0.1 eV, or by 0.3 for an early metal's d and 0.7 for a metal's p."}, "notes": ["Our DFT code projects the states on free atoms' orbitals, made orthogonal by Löwdin's method, and our own script averages over energy, so counts and shares are approximate.", "A shell's centre is the mean energy of the middle 80% of its filled states, over all its element's atoms, and its marks are the means around their 10% and 90% points. Its count includes its share of the bonds, so a formally empty shell has one too.", "Energies are from the Fermi level, and states are counted down to −12 eV, or −17 for Al 3p, Sb 5s and Sb 5p. A shell may have gaps between its marks, so its centre is a mean and needn't be a level. Weight in a distant band can pull a mark far out, and the centre too.", "Densities of states are of both spins, and are converged to about 5%, except beside narrow peaks and in dips. Those at the Fermi level are averaged over about 0.1 eV, so beside a steep edge they take in its tail.", "The rest of the states lies in shells that aren't named, such as most elements' outer s, or in no orbital, as between the atoms. Most metals' empty p shells aren't projected on, so their neighbours' counts and shares take in part of that weight.", "These states are calculated without spin–orbit coupling, which would split Sb 5p."], "values": {"filled_shells": {"Pd 4d": {"electrons_per_atom": 9.3, "centre_eV": -2.85, "lower_mark_eV": -4.9, "upper_mark_eV": -0.9}, "Al 3p": {"electrons_per_atom": 1.9, "centre_eV": -3.9, "lower_mark_eV": -5.9, "upper_mark_eV": -1.3}, "Sb 5s": {"electrons_per_atom": 1.6, "centre_eV": -9.76, "lower_mark_eV": -11.6, "upper_mark_eV": -1.3}, "Sb 5p": {"electrons_per_atom": 3.0, "centre_eV": -4.91, "lower_mark_eV": -6.5, "upper_mark_eV": -1.5}}, "states_at_the_fermi_level_per_eV_per_atom": 0.64, "mean_states_per_eV_per_atom_in_ranges_from_the_fermi_level": {"−1.5 to 0 eV": 1.11, "−0.3 to 0 eV": 0.83, "0 to 0.3 eV": 0.38, "0 to 1.5 eV": 0.3}, "shares_at_the_fermi_level_percent": {"Pd 4d": 77, "Al 3p": 5, "Sb 5p": 3, "the rest": 15}, "states_at_the_fermi_level_per_eV_per_atom_of_its_element": {"Pd 4d": 0.65, "Al 3p": 0.17, "Sb 5s": 0.031, "Sb 5p": 0.27}}, "structure": {"cell": {"a": 3.918, "c": 15.566}, "sites": [["Pd", "1a", 0, 0, 0], ["Pd", "1b", 0, 0, 0.5], ["Pd", "2g", 0, 0, 0.2455], ["Pd", "4i", 0, 0.5, 0.1222], ["Pd", "4i", 0, 0.5, 0.3673], ["Al", "1c", 0.5, 0.5, 0], ["Al", "2h", 0.5, 0.5, 0.2418], ["Sb", "1d", 0.5, 0.5, 0.5]], "relaxed_in": "r²SCAN", "starting_structure": "a calculated one from the Alexandria database"}, "ground_state": {"method": "r²SCAN", "program": "our DFT code", "energy_above_hull_meV_per_atom": 42, "magnetic_order": "none"}, "notes_on_the_results": {"notes": ["Within 1.5 eV of the Fermi level the density of states, per eV and atom and averaged over about 0.1 eV, is highest (1.83) at the lower end of that range. Within 1.5 eV of the Fermi level it is lowest (0.17) at +0.40 eV."]}, "run_times": {"this_property": ["Our DFT code, r²SCAN single point with density of states (16 atoms, 243 k-points, 1,445-point k-mesh for the density of states): 18 s on 16 vCPUs (AMD EPYC)."]}}